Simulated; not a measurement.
{"formula": "BaPt2Al5", "space_group": "Immm", "property": "phonon-limited electrical resistivity", "method": {"name": "Harmonic phonons and their coupling to the electrons by linear response in r²SCAN, without spin–orbit coupling, and then the Boltzmann equation, whose result our own script scales to the converged plasma energy", "program": "dft", "known_error": "In our tests it gave 0.35 to 1.6 times the measured resistivities of 37 compounds, and typically 0.85 times."}, "notes": ["The mesh of phonons stands for a supercell 11 Å wide. The electrons' smearing of 0.4 eV, with which the phonons were calculated, can hide a weak charge-density wave. For the sums over the Fermi surface, the phonons and their coupling were interpolated onto a much denser mesh.", "The resistivity that is given without an axis is the inverse of the conductivity's mean over directions, the mean free path is a mean too, and the plasma energy a root mean square.", "Spin–orbit coupling is left out, which may matter with Pt.", "In our tests on 20 superconductors, λ in r²SCAN was typically 1.5 times the value inferred from experiment."], "caution": "Some of these results are doubtful; see the notes after them.", "values": {"resistivity_300K_microohm_cm": 28, "resistivity_by_axis_300K_microohm_cm": {"a": 18, "b": 35, "c": 41}, "resistivity_rise_300K_percent_per_K": 0.35, "resistivity_77K_microohm_cm": 5.4, "resistivity_of_8nm_wire_along_best_of_three_axes_300K_microohm_cm": 33, "current_weighted_mean_free_path_300K_nm": 8.3, "drude_lifetime_300K_fs": 7.8, "electronic_thermal_conductivity_by_wiedemann_franz_300K_W_per_m_K": 26, "plasma_energy_eV": 4.7, "plasma_energy_by_axis_eV": {"a": 5.8, "b": 4.0, "c": 4.3}, "root_mean_square_fermi_speed_1e6_m_per_s": 0.78, "states_of_both_spins_at_fermi_level_per_eV_per_atom": 0.28, "electron_phonon_coupling_lambda": 0.63, "transport_electron_phonon_coupling": 0.59, "phonon_energy_below_which_half_of_the_transport_coupling_lies_meV": 9.1, "phonon_energy_below_which_half_of_the_resistivity_at_77K_lies_meV": 6.5}, "structure": {"cell": {"a": 4.209, "b": 7.301, "c": 10.401}, "sites": [["Ba", "2a", 0, 0, 0], ["Pt", "4j", 0.5, 0, 0.2713], ["Al", "2d", 0.5, 0, 0.5], ["Al", "8l", 0, 0.1888, 0.3355]], "relaxed_in": "r²SCAN", "starting_structure": "a calculated one from the Open Quantum Materials Database"}, "ground_state": {"method": "r²SCAN", "program": "dft", "energy_above_hull_meV_per_atom": 0, "magnetic_order": "none"}, "notes_on_the_results": {"notes": ["In μΩ cm, the resistivity is 1207 times the transport coupling, λ_tr, over the square of the plasma energy in eV, times 0.97 for how fully 300 K excites the phonons, and times 0.90 for the rest: the current favours the states that scatter least, and the bands change within kT of the Fermi level. The rise with temperature and the value at 77 K are by Ziman's formula, which at 77 K lay 10 to 80% above the full Boltzmann equation in our tests.", "The wire is a square one along a, the best of three directions at right angles, whose walls scatter every electron diffusely. Wires in other directions may differ: in our two tests on cubic metals, they gave up to 7% more in NiAl, and about twice as much in ReO₃.", "The mean free path isn't scaled to the converged plasma energy, and its convergence with the mesh for the Fermi surface wasn't checked. With an eighth of the points on the mesh for the Fermi surface, the resistivity comes out within 1%, and the wire's differs by under 1%. The full mesh's density of states is within 3% of the converged one. The phonons' own mesh wasn't refined. At q = (0, 0.5, 0.5) and q = (0.5, 0.5, 0) in the reciprocal axes of the cell that is given, where a distortion would double the primitive cell, the phonons are merely interpolated, so an instability there could be missed."]}, "run_times": {"this_property": ["r²SCAN single point, 2 runs (8 atoms): 6 s (72 k-points) and 20 s (540 k-points) on 4 vCPUs (Intel Xeon).", "r²SCAN relaxation (8 atoms, 288 k-points, 5 steps): 11 s on 16 vCPUs (Intel Xeon).", "r²SCAN DFPT electron–phonon coupling with its ground state, Boltzmann resistivity and Eliashberg equations (8 atoms, 432 k-points, 16-point q-mesh, 8,192-point fine k- and q-mesh): 53 min on 60 vCPUs (Intel Xeon).", "Together these used 53 vCPU-hours."]}}